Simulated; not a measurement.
{"formula": "K2Te", "space_group": "Fm-3m", "property": "point defect", "of": {"defect": "Br on Te's site"}, "method": {"name": "r²SCAN+rVV10 supercell at one k-point, searched from several starting structures in PBEsol, corrected for its size, and set against HSE06's band edges", "program": "VASP 6.6.1, with our DFT code for the band edges and the permittivity, and pydefect 0.10.1 for the correction"}, "notes": ["Charges from +1 to −1 were calculated, in a supercell of 48 atoms whose images lie 14.1 Å apart. There, at one mean-value k-point, away from Γ, VASP relaxed nine defect structures with PBEsol, and then, with r²SCAN+rVV10, the best at each charge that the defect held. A relaxation stops, often at its first step in the second functional, once it is predicted to gain under 4 meV more in the first or 8 meV in the second, and that gain is counted. One that runs out of steps may have up to 50 meV left. The size correction (after Kumagai and Oba) uses a static permittivity of 5.4.", "The remaining notes are on the crystal's structure and ground state.", "The gap in r²SCAN+rVV10 is typically 20 to 30% too narrow, by our tests.", "With spin–orbit coupling a gap in r²SCAN+rVV10 is usually too narrow, so it needn't be nearer the real one than the gap without."], "caution": "Some of these results are doubtful; see the notes after them.", "structure": {"cell": {"a": 8.12}, "sites": [["K", "8c", 0.25, 0.25, 0.25], ["Te", "4a", 0, 0, 0]], "relaxed_in": "r²SCAN+rVV10", "starting_structure": "a measured one from the Crystallography Open Database"}, "values": {"host_band_gap_eV": 2.99, "stable_charges": [1, 0], "transition_levels": [{"charges": "+1/0", "above_valence_band_eV": 2.85, "below_conduction_band_eV": 0.14, "kind": "shallow donor"}], "formation_energy_with_fermi_level_at_valence_band_top_eV": {"+1": -1.89, "0": 0.96}, "formation_energy_with_fermi_level_in_mid_gap_eV": -0.39, "growth_for_these_energies": {"favours_the_defect": "most", "chemical_potentials_from_elements_at_0_K_eV": {"Br": -3.96, "Te": -3.62}, "in_equilibrium_with": ["elemental K", "solid KBr from the Materials Project"]}}, "ground_state": {"method": "r²SCAN+rVV10", "program": "our DFT code", "energy_above_hull_meV_per_atom": 0, "magnetic_order": "none"}, "notes_on_the_results": {"notes": ["Aligned by the mean electrostatic potential, HSE06's valence-band top lies 0.28 eV below r²SCAN+rVV10's, and its conduction-band bottom 0.20 eV above r²SCAN+rVV10's, whose gap is 2.52 eV with the supercell's settings. These values leave out spin–orbit coupling, which narrows the ground state's gap by 0.21 eV. Unless it is said below, a deep level stays put while those edges move, so its depth changes by that edge's shift.", "The level (+1/0) is shallow: no deeper state of its electron was found by a search that began in PBEsol, and a hydrogen-like model with a calculated band mass of 0.31 free-electron masses binds it by roughly 0.14 eV.", "At a charge of +1, it has 8 K at 3.58 to 3.64 Å, where Te had 8 K at 3.52 Å.", "At a charge of −1 the extra electrons spread widely from each of the search's usual starting structures that settled in PBEsol, whose conduction band lies too low. So three distorted starting structures were relaxed again at a k-point where that band lies 0.80 eV higher. None gave a settled structure with those electrons localised in the gap. A DX centre isn't ruled out.", "Br₂ is taken as no richer than at 1000 K and 1 bar, and all else is at 0 K. With the Fermi level less than 1.89 eV above the valence-band top its energy is below zero, so it would form until it had pushed the Fermi level back.", "Only the nearest neighbours are listed, so longer bonds may be left out. HSE06 often makes so wide a gap too narrow, by a few tenths of an eV or, in the widest, by over 2 eV, so levels may lie further from one edge or both than is given, and one just inside the true gap may be missed. The edges' error also passes into the formation energies of charged states, and of those with a shallow or localised carrier.", "Another form of this crystal is 1 meV per atom lower, so this one may be unstable to a distortion that this supercell can't hold."], "on_the_method": {"known_error": "Twenty donors' levels were 0.15 eV from measured ones on average, but the seven deeper than 0.1 eV were 0.4 off and the worst 1.4; formation energies were 0.5 eV off for Schottky and Frenkel pairs, nearly all in halides, and a like calculation of neutral oxygen vacancies was 0.8 eV off."}}, "run_times": {"this_property": ["Our DFT code, r²SCAN single point, 2 runs (3 atoms): 4 s (4×4×4 k-mesh) and 4 s (7×7×7 k-mesh) on 4 vCPUs (AMD EPYC).", "Our DFT code, r²SCAN single point with band energies, 2 runs (3 atoms, 4×4×4 k-mesh): 3 s (bands at 12 k-points) and 4 s (bands at 33 k-points) on 4 vCPUs (AMD EPYC).", "Our DFT code, HSE06 single point with band energies (3 atoms, 4×4×4 k-mesh, bands at 1 k-point): 10 s on 16 vCPUs (AMD EPYC).", "Our DFT code, r²SCAN single point with band energies (3 atoms, 5×5×5 k-mesh, bands at 4 k-points): 5 s on 4 vCPUs (AMD EPYC).", "Our DFT code, r²SCAN DFPT Γ-point phonons, permittivity and Born charges with their ground state (3 atoms, 5×5×5 k-mesh, further k-points of its own for the field's response): 17 s on 4 vCPUs (AMD EPYC).", "pydefect, finite-size charge corrections, 8 runs: 2 to 3 s each on 4 vCPUs, summing to 17 s.", "Its runs, timed or not, include those on the perfect crystal, and any on an element, but not those behind its hull of competing phases."]}}